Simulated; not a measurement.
{"formula": "Ca4TaN4", "space_group": "P-1", "property": "lattice thermal conductivity", "of": {"temperature_K": 600}, "method": {"name": "the phonons' Boltzmann equation with three-phonon, four-phonon and isotope scattering but none by electrons or spins, and wave-like tunnelling between branches, on forces from r²SCAN", "program": "The DFT code, phono3py 4.13 and FourPhonon 1.3, with our own scripts for the force constants", "known_error": "In our test of r²SCAN near 300 K on 7 crystals with such strongly damped phonons, it was typically a factor of 1.4 from the measured value, and mostly too low. None of those was a metal or a magnet, or held hydrogen."}, "notes": ["The crystal is taken as perfectly ordered, and any mixing of its elements on one kind of site, as in a solid solution, would usually lower the conductivity, and greatly if their masses differ widely.", "The conductivity is a mean over directions, for the perfect lattice as it is at 0 K, whether or not that survives to this temperature.", "The force constants were fitted to the forces in 142 randomly displaced supercells, without the long-range forces of Born charges, for which the crystal's gap in r²SCAN is too narrow.", "The forces are those of the ferromagnetic state that was calculated, at 0 K. Heat that the spins carry is left out, and so is their scattering of phonons. That scattering would lower the lattice's part, above all where the spins are disordered. In our test at 300 K, MnF₂, MnO and MnTe, and NiO and Fe₂O₃ with a U, came out at 0.7 to 1.4 times their measured conductivities, but Cr₂O₃ at 3.4 times.", "The strongest bonds set the cubic forces' share, which says little of a loosely held atom.", "The carriers' medians are weighted by the heat that each mode carries, and that of the free path needn't be the product of the other two. These medians follow whichever modes still carry the heat, so more scattering can raise them.", "Branches are counted from the lowest at each wavevector.", "The phonons' mesh has 405 wavevectors, and a listed mode's share of the heat is that of all its equivalent wavevectors together. The modes nearest Γ also stand for the longer waves that the mesh misses, so their shares, and those of the lowest frequencies, depend on the mesh.", "Tunnelling between branches is in the conductivity, and is left out of the shares of the heat and of the medians.", "As calculated, the crystal has no gap, or one of under 0.1 eV. Heat that electrons carry, which is most of a good metal's, is left out, and so is their scattering of phonons.", "An element's sites are numbered in the order in which the structure lists them.", "The heat capacity and the diffusivity too are the vibrations' alone.", "Wavevectors q are in the reciprocal axes of the conventional cell.", "The values leave out spin–orbit coupling.", "The remaining notes are on the crystal's structure and ground state.", "r²SCAN can choose the wrong magnetic order, or give one to a crystal that really has none."], "caution": "Some of these results are doubtful; see the notes after them.", "values": {"conductivity_W_per_m_K": 2.6, "conductivity_by_axis_W_per_m_K": {"a": 2.7, "b": 2.6, "c": 2.4}, "principal_conductivities_W_per_m_K": [2.4, 2.5, 2.8], "isotopically_pure_conductivity_W_per_m_K": 2.6, "conductivity_in_100_nm_grains_W_per_m_K": 2.1, "conductivity_by_axis_within_one_100_nm_grain_W_per_m_K": {"a": 2.2, "b": 2.1, "c": 1.9}, "frequency_below_which_heat_is_carried_in_100_nm_grains_cm-1": {"50%": 67, "90%": 204}, "percent_of_heat_by_the_lowest_three_branches_in_100_nm_grains": 68, "lattice_thermal_diffusivity_mm2_per_s": 1.1, "isochoric_heat_capacity_MJ_per_m3_K": 2.37, "heat_carriers": {"median_free_path_nm": 17, "median_speed_km_per_s": 3.4, "median_lifetime_ps": 5.0, "percent_of_heat_capacity_that_carries_half_the_heat": 0.61}, "frequency_below_which_heat_is_carried_cm-1": {"50%": 57, "90%": 180}, "percent_of_heat_by_frequency_cm-1": {"0 to 25": 8, "25 to 50": 36, "50 to 75": 22, "75 to 100": 13, "100 to 125": 5, "125 to 150": 2, "150 to 175": 2, "175 to 200": 2, "200 to 225": 2, "225 to 250": 1, "over 250": 5}, "percent_of_heat_by_branch": {"1": 20, "2": 32, "3": 22, "4": 5, "5": 3, "6": 1, "7 to 54": 16}, "modes_that_carry_the_most_heat": [{"branch": 3, "at": "q = (1/9, 0, 0)", "equivalent_wavevectors": 2, "frequency_cm-1": 41, "speed_km_per_s": 6.0, "lifetime_ps": 13, "percent_of_heat": 2.7}, {"branch": 2, "at": "q = (0, 1/9, 0)", "equivalent_wavevectors": 2, "frequency_cm-1": 23, "speed_km_per_s": 3.8, "lifetime_ps": 30, "percent_of_heat": 2.4}, {"branch": 2, "at": "q = (0, 0, 1/5)", "equivalent_wavevectors": 2, "frequency_cm-1": 27, "speed_km_per_s": 3.6, "lifetime_ps": 27, "percent_of_heat": 2.4}, {"branch": 3, "at": "q = (0, 0, 1/5)", "equivalent_wavevectors": 2, "frequency_cm-1": 48, "speed_km_per_s": 6.0, "lifetime_ps": 9.2, "percent_of_heat": 2.2}, {"branch": 2, "at": "q = (1/9, 1/9, 0)", "equivalent_wavevectors": 2, "frequency_cm-1": 28, "speed_km_per_s": 3.9, "lifetime_ps": 26, "percent_of_heat": 2.2}, {"branch": 3, "at": "q = (0, 1/9, 0)", "equivalent_wavevectors": 2, "frequency_cm-1": 39, "speed_km_per_s": 5.6, "lifetime_ps": 11, "percent_of_heat": 2.0}, {"branch": 2, "at": "q = (0, 1/9, 1/5)", "equivalent_wavevectors": 2, "frequency_cm-1": 31, "speed_km_per_s": 3.5, "lifetime_ps": 26, "percent_of_heat": 1.9}, {"branch": 1, "at": "q = (1/9, 1/9, 0)", "equivalent_wavevectors": 2, "frequency_cm-1": 27, "speed_km_per_s": 3.7, "lifetime_ps": 24, "percent_of_heat": 1.8}], "heat_capacity_weighted_anharmonic_linewidth_percent_of_frequency": 4.3, "cubic_forces_at_classical_thermal_displacements_percent_of_harmonic": 22, "four_phonon_percent_of_heat_carrying_phonons_scattering": 8, "tunnelling_percent_of_conductivity": 19}, "structure": {"cell": {"a": 6.036, "b": 6.044, "c": 9.164, "alpha": 72.17, "beta": 82.17, "gamma": 69.2}, "sites": [["Ca", "2i", 0.2401, 0.4537, 0.1017], ["Ca", "2i", 0.2565, 0.8832, 0.3044], ["Ca", "2i", 0.2377, 0.2637, 0.5125], ["Ca", "2i", 0.2554, 0.0336, 0.9198], ["Ta", "2i", 0.2809, 0.6512, 0.7386], ["N", "2i", 0.0256, 0.7872, 0.8766], ["N", "2i", 0.166, 0.6602, 0.5489], ["N", "2i", 0.4728, 0.3278, 0.8709], ["N", "2i", 0.4817, 0.8631, 0.7017]], "relaxed_in": "r²SCAN", "starting_structure": "a calculated one from the Open Quantum Materials Database"}, "ground_state": {"method": "r²SCAN", "program": "dft", "energy_above_hull_meV_per_atom": 0, "magnetic_order": "ferromagnetic", "kind_of_order_is_decided_in_this_method": false}, "notes_on_the_results": {"notes": ["The direction of the lowest principal value lies 11° from the normal to a and b.", "The conductivity would be 7% higher without four-phonon scattering, and 1% lower in the relaxation-time approximation.", "Our own correction for the longest sound waves, which phono3py's mesh samples poorly, gives 13% of the conductivity.", "The grains' walls are taken to scatter every phonon. The conductivity in grains includes 0.49 W/(m K) of tunnelling, which was calculated again with the walls' scattering added to the modes' widths. The values by axis within one grain include tunnelling.", "Tunnelling isn't calculated again for the mean values without four-phonon scattering and with one isotope of each element, but is held at 0.49 W/(m K).", "By the fitted force constants, the lowest optical mode at Γ is 89 cm⁻¹, with 47% of its kinetic energy on Ta, 42% on Ca (24% on Ca2) and 11% on N; and the lowest mode of the waves that double the cell, at q = (0, 0, 1/2), is 20 cm⁻¹, with 56% of its kinetic energy on Ca (19% on Ca2 and 17% on Ca4), 32% on Ta and 12% on N. Under 40 cm⁻¹ the fit can be off by tens of cm⁻¹, and can hide a weak instability. A mode can be low because its atoms are heavy, so these shares needn't show which atom is held most loosely.", "At 600 K its phonons are strongly damped. Heat then also shifts their frequencies, which is left out, and can change the value by a third or more.", "A separate calculation of its harmonic spectrum, by frozen waves, found no imaginary mode at its own wavevectors.", "The remaining notes are on the crystal's structure and ground state.", "The magnetic order is undecided, since a rougher run with opposed spins, which are slight within the atomic spheres, ended near or below parallel spins and wasn't followed up.", "In r²SCAN, a gap as narrow as this crystal's is often half the real one, or less."]}, "run_times": {"this_property": ["Drawing of randomly displaced supercells: 3 s on 4 vCPUs (AMD EPYC).", "r²SCAN single point, 146 runs (spin-polarised): from 32 s (54 atoms, 16 k-points) to 8.5 min (90 atoms, 48 k-points) on 16 vCPUs, summing to 3.7 h.", "phono3py and FourPhonon, phonon Boltzmann transport with three-phonon scattering and randomly sampled four-phonon processes, after a fit of force constants to given forces (18 atoms, 405 three-phonon q-points): 15 min on 16 vCPUs (AMD EPYC).", "Together these used 62 vCPU-hours."]}}